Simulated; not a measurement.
{"formula": "Li2La3AmSb2O12", "space_group": "P1", "property": "orbital make-up of the electronic states", "method": {"name": "r²SCAN, with Löwdin's projections of the states", "program": "our DFT code", "known_error": "In our tests on 61 crystals, our DFT code and VASP agreed within 0.05 eV on a centre and 1 point on a share nine times in ten, but another choice of orbitals often changes a share by 10 to 60% of itself, and typically moves a centre by 0.1 eV, or by 0.3 for an early metal's d and 0.7 for a metal's p."}, "notes": ["Our DFT code projects the states on free atoms' orbitals, made orthogonal by Löwdin's method, and our own script averages over energy, so counts and shares are approximate.", "A shell's centre is the mean energy of the middle 80% of its filled states, over all its element's atoms, and its marks are the means around their 10% and 90% points. Its count includes its share of the bonds, so a formally empty shell has one too.", "What a shell has below the lowest energy that is counted, as in the 2s bands of N, O and F, is left out, so its count can be short.", "Energies are from the valence-band top, and states are counted down to −12 eV, or −17 for Sb 5s. A shell may have gaps between its marks, so its centre is a mean and needn't be a level. Weight in a distant band can pull a mark far out, and the centre too.", "In reality the 5f states of Am are much changed by spin–orbit coupling and by correlation, which are left out, so their figures are only a rough guide.", "The shares of the highest filled and the lowest empty state are means over any states that are degenerate with them. Those within 0.3 eV can differ, since a flatter band nearby can outweigh that state.", "The rest of the states lies in shells that aren't named, such as most elements' outer s, or in no orbital, as between the atoms. Most metals' empty p shells aren't projected on, so their neighbours' counts and shares take in part of that weight.", "The d shells of La and Am are wide enough to take in part of the neighbours' states, so their weight in the filled states can be too high.", "The f shell of La is empty in the free atom, so its count is mixed in from other states, and its weight in the filled states depends much on the projection.", "These states are calculated without spin–orbit coupling, which would split Sb 5p.", "The remaining notes are on the crystal's structure and ground state.", "Nearly all the compounds of Am from which the hull is built are copies of like elements' compounds, so a missing competing phase is likelier than usual.", "A partly filled 5f shell has several states in r²SCAN, and a calculation can end in one that is up to 0.1 eV per atom above the lowest, with another gap and another ranking of the magnetic orders. In our tests against measurement, r²SCAN bound trivalent americium too weakly, by about 0.8 eV for each Am atom, and tetravalent by 0.4. So it can make americium divalent where it really isn't.", "The ground state's moments on americium are the spins alone, without the orbital moments that spin–orbit coupling brings. In trivalent americium, the usual kind, the orbital moment cancels the spin, so americium may really have no moment.", "r²SCAN puts the filled 5f levels of americium too high and the empty ones too low, so the real gap may be much wider than r²SCAN's, as it was by 1.5 to 2 eV in our tests of three dioxides.", "The ground state's two gaps alone don't show whether spin–orbit coupling has inverted the bands.", "With spin–orbit coupling a gap in r²SCAN is usually too narrow, unless the bands are inverted, so it needn't be nearer the real one than the gap without.", "r²SCAN can choose the wrong magnetic order, or give one to a crystal that really has none."], "caution": "The crystal's structure or ground state is in some doubt; see the notes after the results.", "values": {"filled_shells": {"La 5d": {"electrons_per_atom": 1.1, "centre_eV": -3.83, "lower_mark_eV": -5.8, "upper_mark_eV": -2.5}, "La 4f": {"electrons_per_atom": 0.2, "centre_eV": -2.98, "lower_mark_eV": -5.2, "upper_mark_eV": -2.0}, "Am 6d": {"electrons_per_atom": 1.1, "centre_eV": -3.93, "lower_mark_eV": -6.0, "upper_mark_eV": -2.4}, "Am 5f": {"electrons_per_atom": 6.2, "centre_eV": -0.53, "lower_mark_eV": -2.1, "upper_mark_eV": 0.0}, "Sb 5s": {"electrons_per_atom": 0.7, "centre_eV": -8.77, "lower_mark_eV": -9.8, "upper_mark_eV": -8.3}, "Sb 5p": {"electrons_per_atom": 1.0, "centre_eV": -5.64, "lower_mark_eV": -6.1, "upper_mark_eV": -4.7}, "O 2p": {"electrons_per_atom": 4.9, "centre_eV": -3.32, "lower_mark_eV": -5.8, "upper_mark_eV": -2.1}}, "shares_within_0.3_eV_of_the_valence_band_top_percent": {"Am 5f": 90, "O 2p": 8, "Am 6d": 1, "the rest": 1}, "shares_within_0.3_eV_of_the_conduction_band_bottom_percent": {"Am 5f": 88, "O 2p": 8, "Am 6d": 1, "La 5d": 1, "the rest": 2}, "shares_of_the_highest_filled_state_percent": {"Am 5f": 87, "O 2p": 10, "Am 6d": 1, "the rest": 1}, "shares_of_the_lowest_empty_state_percent": {"Am 5f": 90, "O 2p": 6, "La 5d": 1, "the rest": 2}, "other_spins_edge_below_the_valence_band_top_eV": 1.74, "other_spins_edge_above_the_conduction_band_bottom_eV": 2.41, "top_and_bottom_have_opposite_spins": false}, "structure": {"cell": {"a": 5.598, "b": 5.74, "c": 7.943, "alpha": 89.97, "beta": 90.34, "gamma": 90.42}, "sites": [["Li", "1a", 0, 0, 0], ["Li", "1a", 0.496, 0.5021, 0.5064], ["La", "1a", 0.009, 0.5498, 0.2518], ["La", "1a", 0.4884, 0.0486, 0.2535], ["La", "1a", 0.9881, 0.454, 0.7542], ["Am", "1a", 0.5067, 0.9504, 0.7517], ["Sb", "1a", -0.0006, 0.001, 0.5053], ["Sb", "1a", 0.498, 0.5005, 1.0012], ["O", "1a", 0.098, 0.0294, 0.745], ["O", "1a", 0.1866, 0.2883, 0.4551], ["O", "1a", 0.2094, 0.3098, 0.0469], ["O", "1a", 0.2865, 0.8099, 0.4621], ["O", "1a", 0.3095, 0.7868, 0.0478], ["O", "1a", 0.4125, 0.5324, 0.7604], ["O", "1a", 0.5857, 0.4738, 0.2433], ["O", "1a", 0.6827, 0.2119, 0.952], ["O", "1a", 0.7102, 0.1877, 0.5526], ["O", "1a", 0.7855, 0.6941, 0.9593], ["O", "1a", 0.8073, 0.7167, 0.5532], ["O", "1a", 0.912, 0.9753, 0.2633]], "relaxed_in": "r²SCAN", "starting_structure": "a guess, made by putting other elements into another crystal's structure, with its cell estimated from like compounds, by learned potentials and a fit to DFT's volumes"}, "ground_state": {"method": "r²SCAN", "program": "our DFT code", "energy_above_hull_meV_per_atom": 14, "magnetic_order": "ferromagnetic", "kind_of_order_is_decided_in_this_method": false}, "notes_on_the_results": {"notes": ["The remaining notes are on the crystal's structure and ground state.", "The magnetic order is undecided, since the lowest states are too close to rank with confidence."]}, "run_times": {"this_property": ["Our DFT code, r²SCAN single point with density of states (20 atoms, 120 k-points, 700-point k-mesh for the density of states, spin-polarised): 10 min on 16 vCPUs (Intel Xeon)."]}}